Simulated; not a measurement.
{"formula": "SrThP2S8", "space_group": "P4_2/mbc", "property": "spin–orbit splittings at the band edges", "method": {"name": "r²SCAN with spin–orbit coupling", "program": "dft", "known_error": "In our tests on 11 semiconductors with no atom heavier than tellurium, r²SCAN's split-off energies were typically 5% under the measured ones (in Carrier and Wei, arXiv:cond-mat/0403409), while its gaps are usually too narrow, and its spin splittings have had only one test against measurement (Sakano et al., arXiv:1205.3005)."}, "notes": ["The bands, and so the gap, were made self-consistent with spin–orbit coupling, with no atom moved.", "The crystal has an inversion, which with time reversal keeps every level twofold, so no band's spins are split.", "Coordinates of k are in the reciprocal axes of the conventional cell.", "The remaining notes are on the crystal's structure and ground state.", "The gap in r²SCAN+rVV10 is typically 20 to 30% too narrow, by our tests."], "values": {"r²SCAN_gap_without_the_coupling_eV": 2.68, "r²SCAN_gap_with_the_coupling_eV": 2.67, "valence_top_at": "near k = (0, 0, 0.25)", "conduction_bottom_at": "Γ", "valence_spin_splitting_meV": 0, "valence_spin_splitting_coefficient_α_eV_Å": 0, "conduction_spin_splitting_meV": 0, "conduction_spin_splitting_coefficient_α_eV_Å": 0}, "structure": {"cell": {"a": 11.064, "c": 9.702}, "sites": [["Sr", "4d", 0, 0.5, 0.25], ["Th", "4b", 0, 0, 0.25], ["P", "8h", 0.0353, 0.2414, 0], ["S", "8h", 0.136, 0.0833, 0], ["S", "8h", 0.1369, 0.3911, 0], ["S", "16i", 0.0712, 0.7638, 0.1725]], "relaxed_in": "r²SCAN+rVV10", "starting_structure": "a calculated one from the Materials Project"}, "ground_state": {"method": "r²SCAN+rVV10", "program": "dft", "energy_above_hull_meV_per_atom": 0, "magnetic_order": "none"}, "notes_on_the_results": {"notes": ["Without the coupling, neither edge is a threefold level that lies clear of the other bands, so no split-off energy is given."]}, "run_times": {"this_property": ["r²SCAN single point (48 atoms, 8 k-points): 29 s on 4 vCPUs (AMD EPYC).", "r²SCAN single point (48 atoms, 36 k-points): 15 s on 16 vCPUs (AMD EPYC).", "r²SCAN single point with band energies, 2 runs (48 atoms, 8 k-points): 14 s (bands at 6 k-points) and 34 s (bands at 30 k-points) on 16 vCPUs (AMD EPYC).", "r²SCAN+SOC single point with band energies (48 atoms, 8 k-points, with a search for the band edges over many further k-points): 56 s on 16 vCPUs (AMD EPYC).", "Together these used 34 vCPU-minutes."]}}